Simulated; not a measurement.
{"formula": "SrHgF4", "space_group": "P4/mmm", "property": "effective masses", "method": {"name": "r²SCAN without spin–orbit coupling or phonons, as the bare bands' conductivity masses, averaged over each edge's carriers at 300 K", "program": "The DFT code and BoltzTraP2 26.3.1", "known_error": "We have no test on bands as narrow as its holes', whose masses depend strongly on the functional, and whose real carriers often hop as small polarons, while in our tests the electrons' masses of 12 semiconductors were 8% off HSE06's."}, "notes": ["A carrier's mass is the harmonic mean over directions.", "The distance to the next band is the least at one k-point, among the states within 0.1 eV of the edge.", "Spin–orbit coupling on its heavy atoms can change the masses markedly.", "The remaining notes are on the crystal's structure and ground state.", "The gap of a halide in r²SCAN is typically 25 to 35% too narrow, by our tests.", "With spin–orbit coupling a gap in r²SCAN is usually too narrow, so it needn't be nearer the real one than the gap without."], "caution": "Some of these results are doubtful; see the notes after them.", "values": {"electron_mass_mₑ": 0.54, "electron_masses_by_direction_mₑ": {"in the ab plane": 0.51, "along c": 0.61}, "electron_density_of_states_mass_mₑ": 0.53, "effective_density_of_conduction_states_at_300_K_per_cm3": 9.8e+18, "conduction_bottom_at": "Γ", "distance_to_the_next_conduction_band_eV": "over 5", "hole_mass_mₑ": 4.1, "hole_masses_by_direction_mₑ": {"in the ab plane": 3.3, "along c": 7.9}, "hole_density_of_states_mass_mₑ": 5.8, "effective_density_of_valence_states_at_300_K_per_cm3": 3.5e+20, "valence_top_at": "A", "distance_to_the_next_valence_band_eV": 0.0}, "structure": {"cell": {"a": 4.013, "c": 5.659}, "sites": [["Sr", "1a", 0, 0, 0], ["Hg", "1d", 0.5, 0.5, 0.5], ["F", "4i", 0, 0.5, 0.2576]], "relaxed_in": "r²SCAN", "starting_structure": "a calculated one from the Alexandria database"}, "ground_state": {"method": "r²SCAN", "program": "dft", "energy_above_hull_meV_per_atom": 11, "magnetic_order": "none"}, "notes_on_the_results": {"notes": ["Electrons, whose edge lies at Γ: 0.51 mₑ in the ab plane and 0.61 along c, with a harmonic mean of 0.54. Their density-of-states mass, with all bands and valleys, is 0.53 mₑ. At the edge's own wavevector, the next band lies 5.77 eV higher. Among the states within 0.1 eV of the edge, that vertical distance falls to about 5.51 eV.", "With spin–orbit coupling the valence top is at Γ, so the holes' masses may differ from these."]}, "run_times": {"this_property": ["r²SCAN single point with band energies, 6 runs (6 atoms, 96 k-points): from 3 s (bands at 3 k-points) to 7 s (bands at 273 k-points) on 4 vCPUs (AMD EPYC), summing to 31 s.", "BoltzTraP2, band interpolation and Boltzmann transport (6 atoms, 4 bands, 532 irreducible k-points): 24 s on 4 vCPUs (Intel Xeon).", "Together these used 3.7 vCPU-minutes."]}}